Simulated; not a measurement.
{"series": "SiH2I2* → SiH2I* + I* on Mo₃Si(110)", "what_changes": "the layer that covers the face", "about": "These values are gathered from the members' own records, and the series may have further members that aren't given here. A pair of members is compared in the methods that have both. The methods disagree on it if two put it in opposite orders, each by more than any stated margin, and it's otherwise too close to tell if one is within that margin. Signs are counted likewise. A percentage is null where the mean size is within the margin. Agreement between methods doesn't show that they're right.", "quantities": [{"quantity": "the top above the free molecule, in eV", "methods_and_checks": ["Plane-wave PAW DFT. rev-vdW-DF2 made the structures and vibrations, from starts that learned potentials proposed, and r²SCAN+rVV10, optB88-vdW and RPBE are single points on those structures. optB88-vdW is close kin to rev-vdW-DF2, so their agreement shows little. RPBE has no dispersion, so it binds large fragments too weakly, to the slab and to each other. A star marks what is adsorbed. Energies are electronic, with no zero-point energy unless they say so. PET-MAD ran with D3 dispersion. A covered cell keeps its whole layer, and no barrier to getting through that is counted. Against 15 barriers of small molecules on Ru, Rh, Ir and NiAl, derived from measurements (three are those of functionals that match molecular beams, one of them RPBE), the mean absolute error was 0.41 eV (46% of the mean size) in rev-vdW-DF2, 0.50 (55%) in r²SCAN+rVV10, 0.35 (39%) in optB88-vdW and 0.16 (18%) in RPBE. On average rev-vdW-DF2 put the 7 from the gas 0.56 eV (77%) too low, the 5 splittings on the surface 0.29 eV (31%) too low and the 3 recombinations 0.28 eV (22%) too high. In rev-vdW-DF2, 29 differences between them of over 0.2 eV (0.87 on average) were 58% off, and 86% had the right sign. So rev-vdW-DF2 missed our pass mark (0.2 eV and 25%, with differences under 50% off and 85% right in sign). RPBE met it. Trends between faces are barely tested. No measured case had a halogen, a precursor or a large ligand, or was on Mo or a silicide. That check is of clean faces. Among spectators only two values were checked, water's binding among O on Ru and CO's barrier to burning among O on Rh (with 0.44 of a layer, against the measured 0.5), and the mean absolute error was 0.18 eV (20% of the mean size) in rev-vdW-DF2, 0.33 (37%) in r²SCAN+rVV10, 0.18 (21%) in optB88-vdW and 0.27 (30%) in RPBE. These are too few for a pass."], "members": [{"member": "none", "rev-vdW-DF2": -1.72, "r²SCAN+rVV10": -1.83, "optB88-vdW": -1.58, "RPBE": -0.72}, {"member": "CO*, 4 in the cell, or 3.0 a nm²", "note": "Its own record lists doubts.", "rev-vdW-DF2": -1.65, "r²SCAN+rVV10": -1.75, "optB88-vdW": -1.52, "RPBE": -0.59}, {"member": "N(CH3)2*, 5 in the cell, or 3.7 a nm²", "note": "Its own record lists doubts. ", "rev-vdW-DF2": -1.2, "r²SCAN+rVV10": -1.42, "optB88-vdW": -1.17, "RPBE": 0.57}, {"member": "PF3*, 5 in the cell, or 3.7 a nm²", "note": "On the lowest proposed path DFT couldn't converge this step's saddle, so the barrier is only an estimate, which may be too high or too low. Its own record lists doubts. ", "r²SCAN+rVV10": -0.9, "optB88-vdW": -0.92, "RPBE": 1.11}, {"member": "I*, 8 in the cell, or 5.9 a nm²", "note": "On the lowest proposed path DFT couldn't converge this step's saddle, so the barrier is only an estimate, which may be too high or too low. Its own record lists doubts.", "rev-vdW-DF2": 1.28, "r²SCAN+rVV10": 1.5, "optB88-vdW": 1.26, "RPBE": 2.88}, {"member": "Br*, 10 in the cell, or 7.4 a nm²", "note": "Its own record lists doubts. ", "rev-vdW-DF2": 1.21, "r²SCAN+rVV10": 1.38, "optB88-vdW": 1.24, "RPBE": 3.18}, {"member": "Cl*, 12 in the cell, or 8.9 a nm²", "note": "Its own record lists doubts. ", "rev-vdW-DF2": 2.52, "r²SCAN+rVV10": 2.77, "optB88-vdW": 2.68, "RPBE": 4.58}, {"member": "Si*, 12 in the cell, or 8.9 a nm²", "note": "Its own record lists doubts.", "rev-vdW-DF2": -0.4, "r²SCAN+rVV10": -0.33, "optB88-vdW": -0.41, "RPBE": 0.87}, {"member": "F*, 20 in the cell, or 14.8 a nm²", "note": "On the lowest proposed path DFT couldn't converge this step's saddle, so the barrier is only an estimate, which may be too high or too low. Its own record lists doubts. ", "r²SCAN+rVV10": 1.8, "optB88-vdW": 2.02, "RPBE": 4.04}, {"member": "O*, 23 in the cell, or 17.0 a nm²", "note": "On the lowest proposed path DFT couldn't converge this step's saddle, so the barrier is only an estimate, which may be too high or too low. Its own record lists doubts. ", "r²SCAN+rVV10": -0.36, "optB88-vdW": -0.1, "RPBE": 1.13}]}]}